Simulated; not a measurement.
{"formula": "K3Ag2Cl6", "space_group": "I4/mmm", "property": "plasma frequency and Fermi velocity", "method": {"name": "r²SCAN+rVV10", "program": "The DFT code and BoltzTraP2 26.3.1", "known_error": "In our tests on 28 metals, its plasma frequencies missed the measured ones by 13% in the median and were mostly too high, most of all in the magnets Fe and FeSn, at 1.7 and 2.6 times the measured."}, "notes": ["BoltzTraP2 interpolated the bands from 198 irreducible k-points. The sums over the Fermi surface are at 300 K, without spin–orbit coupling. The plasma frequency is Drude's, unscreened. All electrons are taken to have one mean free path λ, which isn't calculated. Correlations that make electrons heavier are left out."], "caution": "Some of these results are doubtful; see the notes after them.", "structure": {"cell": {"a": 4.949, "c": 24.847}, "sites": [["K", "2a", 0, 0, 0], ["K", "4e", 0, 0, 0.1797], ["Ag", "4e", 0, 0, 0.4075], ["Cl", "4e", 0, 0, 0.3016], ["Cl", "8g", 0, 0.5, 0.079]], "relaxed_in": "r²SCAN+rVV10", "starting_structure": "a calculated one from the Alexandria database"}, "values": {"plasma_frequency_eV": 2.19, "rms_fermi_velocity_1e5_m_per_s": 6.55, "resistivity_times_mean_free_path_1e-16_ohm_m2": 66.9, "lowest_plasma_frequency_eV": 0.02, "highest_plasma_frequency_eV": 2.68, "resistivity_times_mean_free_path_along_best_axis_1e-16_ohm_m2": 44.6, "resistivity_times_mean_free_path_along_worst_axis_1e-16_ohm_m2": null}, "ground_state": {"method": "r²SCAN+rVV10", "program": "dft", "energy_above_hull_meV_per_atom": 21, "magnetic_order": "none"}, "notes_on_the_results": {"notes": ["The plasma frequency is 2.68 eV in the ab plane and 0.02 along c, with a root mean square of 2.19. On their own k-mesh, these sums have 0.12 states per eV and atom at the Fermi level.", "The resistivity times λ is 44.6 × 10⁻¹⁶ Ω m² in the ab plane and over 100000 along c, with a harmonic mean of 66.9. A product of over 999 isn't given as a value, since it is only rough, and the k-mesh's noise can make it far too low.", "A plasma frequency under 0.2 eV may be mostly the k-mesh's noise.", "The remaining notes are on the crystal's structure and ground state.", "By the formula's charges, there are holes on its Ag or its anions, which r²SCAN+rVV10 may spread too far. So the real crystal may have moments or a gap, as most other salts with such holes do in our calculations."]}, "run_times": {"this_property": ["r²SCAN+rVV10 single point with band energies, 5 runs (11 atoms, 144 k-points): from 10 s (bands at 35 k-points) to 41 s (bands at 320 k-points) on 16 vCPUs (Intel Xeon), summing to 1.7 min.", "BoltzTraP2, band interpolation and Boltzmann transport, 3 runs (11 atoms, 2 bands): from 3 s (35 irreducible k-points) to 3 s (198 irreducible k-points) on 4 vCPUs (AMD EPYC), summing to 9 s.", "Together these used 28 vCPU-minutes."]}}